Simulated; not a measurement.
{"formula": "BaSnOS", "space_group": "Pbcm", "property": "relaxed structure and formation energy", "method": {"name": "r²SCAN+rVV10", "program": "dft"}, "notes": ["The values with spin–orbit coupling rest on a further run, with no atom moved. All the others leave it out.", "The hull is built from a list of measured and predicted phases of these elements, in the same method. Most of those were relaxed by a learned potential and then loosely by DFT, which in a few left the potential's cell as it was.", "Our list of phases has no other structure of this formula, so none was compared.", "The gap in r²SCAN+rVV10 is typically 20 to 30% too narrow, by our tests."], "values": {"formation_energy_eV_per_atom": -1.919, "energy_above_hull_meV_per_atom": 65, "cohesive_energy_eV_per_atom": 4.82, "band_gap_eV": 2.92, "gap_is_direct": true, "least_direct_gap_eV": 2.92, "density_g_per_cm3": 4.88, "volume_Å3_per_atom": 25.84, "magnetic_order": "none", "formation_energy_with_spin_orbit_eV_per_atom": -1.915, "band_gap_with_spin_orbit_eV": 2.91, "least_direct_gap_with_spin_orbit_eV": 2.91, "dimensions_of_bonding": 3, "is_polar": false, "nearest_neighbours_Å": {"Sn–O": 2.09, "Sn–S": 2.55, "Ba–O": 2.65}, "neighbours": {"Ba": "2 O at 2.65 Å (67° apart) and 4 S (1 at 3.11, 2 at 3.23 and 1 at 3.24 Å)", "Sn": "2 O at 2.09 Å (89° apart) and 1 S at 2.55 Å [SnO₂S trigonal pyramid]", "O": "2 Sn at 2.09 Å (118° apart) and 2 Ba at 2.65 Å", "S": "1 Sn at 2.55 Å and 4 Ba (1 at 3.11, 2 at 3.23 and 1 at 3.24 Å)"}, "shortest_distances_of_other_pairs_Å": {"Sn–Sn": 3.58, "Ba–Sn": 3.64}, "lowest_mixture_of_other_formulas": [{"formula": "BaSnO3", "space_group": "Pm-3m", "share_of_atoms": 0.417, "formation_energy_eV_per_atom": -2.559}, {"formula": "BaSnS2", "space_group": "P2_1/c", "share_of_atoms": 0.333, "formation_energy_eV_per_atom": -1.53, "structure_is_from": "the Materials Project"}, {"formula": "BaS", "space_group": "Fm-3m", "share_of_atoms": 0.167, "formation_energy_eV_per_atom": -2.448, "structure_is_from": "the Materials Project"}, {"formula": "Sn", "share_of_atoms": 0.083}], "energy_above_that_mixture_meV_per_atom": 65}, "structure": {"cell": {"a": 5.634, "b": 12.519, "c": 5.863}, "sites": [["Ba", "4d", 0.1821, 0.1056, 0.25], ["Sn", "4d", 0.4049, 0.8324, 0.25], ["O", "4c", 0.4057, 0.25, 0], ["S", "4d", 0.3052, 0.4883, 0.25]], "relaxed_in": "r²SCAN+rVV10", "before_relaxation": {"source": "a calculated one from the Open Quantum Materials Database", "space_group": "Pbca", "cell": {"a": 5.975, "b": 11.231, "c": 12.904}, "sites": [["Ba", "8c", 0.2461, 0.1558, 0.1012], ["Sn", "8c", 0.2453, 0.5435, 0.8305], ["O", "8c", 0.0043, 0.5537, 0.2499], ["S", "8c", 0.2478, 0.0998, 0.4858]]}}, "notes_on_the_results": {"notes": ["DFT reaches this structure both by itself and after a learned potential has taken the relaxation's first steps. No distortion of lower symmetry was looked for, except any that an order of spins or orbitals brings, so the crystal may be unstable against one.", "The crystal's relaxation began in space group Pbca with 32 atoms in the primitive cell, and ended within 0.03 Å of the higher symmetry of space group Pbcm.", "Through its 2 O and 4 S, Ba shares edges with 4 Ba and 3 Sn, and corners with 6 Ba (Ba–O/S–Ba 123 to 130°) and 2 Sn. Through its 2 O and 1 S, Sn shares edges with 3 Ba, and corners with 2 Ba and 2 Sn (Sn–O–Sn 118°).", "The formation energy is relative to bcc Ba, grey Sn, O₂ molecules and orthorhombic S₈.", "No moments survive from a start with parallel spins.", "The band gap is direct, at the zone-boundary point k = (0.5, 0, 0). The valence bands are as high at a point near k = (0.39, 0, 0), to within 0.01 eV. Here k is in the reciprocal axes of the conventional cell."], "on_the_method": {"known_error": "On compounds with a large volume per atom in our tests, it missed measured formation enthalpies by 0.06 eV per atom and volumes by 1.7% on average. Its competing phases and elements may have used any of our builds. Put on one zero, their energies agreed within 0.13 meV per atom in nine of ten, but about one magnetic run in fifty ended in another state."}}, "run_times": {"relaxation_and_ground_state": ["The learned potential PET-MAD, first guess at the structure, which DFT may not use (32 atoms): 20 s on 4 vCPUs (AMD EPYC).", "r²SCAN+rVV10 single point, 4 runs: from 8 s (16 atoms, 100 k-points) to 17 s (32 atoms, 12 k-points, spin-polarised) on 16 vCPUs (AMD EPYC), summing to 54 s.", "r²SCAN+rVV10 single point, 2 runs (16 atoms): 8 s (18 k-points) and 15 s (24 k-points, spin-polarised) on 4 vCPUs (AMD EPYC).", "r²SCAN+rVV10 relaxation, 3 runs: from 7 s (16 atoms, 24 k-points, 2 steps) to 18 s (32 atoms, 12 k-points, 8 steps) on 16 vCPUs (AMD EPYC), summing to 38 s.", "r²SCAN+rVV10 single point with band energies (16 atoms, 24 k-points, bands at 57 k-points): 13 s on 16 vCPUs (AMD EPYC).", "r²SCAN+rVV10 single point with band energies (16 atoms, 24 k-points, bands at 17 k-points): 16 s on 4 vCPUs (AMD EPYC).", "r²SCAN+rVV10+SOC single point with band energies (16 atoms, 18 k-points, bands at 15 k-points): 14 s on 16 vCPUs (AMD EPYC).", "Together these used 36 vCPU-minutes."]}}